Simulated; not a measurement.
{"series": "Pt(MeCp)(CH3)* → Pt(MeCp)* + CH3* (MeCp is methylcyclopentadienyl, C6H7), on the clean faces of conductors", "what_changes": "the face", "about": "These values are gathered from the members' own records, and the series may have further members that aren't given here. A pair of members is compared in the methods that have both. The methods disagree on it if two put it in opposite orders, each by more than any stated margin, and it's otherwise too close to tell if one is within that margin. Signs are counted likewise. A percentage is null where the mean size is within the margin. Agreement between methods doesn't show that they're right.", "quantities": [{"quantity": "the reaction's energy, in eV", "methods_and_checks": ["Plane-wave PAW DFT. rev-vdW-DF2 made the structures and vibrations, from starts that learned potentials proposed, and r²SCAN+rVV10, optB88-vdW and RPBE are single points on those structures. optB88-vdW is close kin to rev-vdW-DF2, so their agreement shows little, and RPBE has no dispersion, so it binds large fragments too weakly. A star marks what is adsorbed. Each fragment is alone in its cell on a clean face, where a film that grows is crowded and rough. Energies are electronic, with no zero-point energy unless they say so. Against 9 binding energies of H, O and small molecules on Ru, Rh and Ir, derived from measurements, the mean absolute error was 0.33 eV (29% of the mean size) in rev-vdW-DF2, 0.49 (43%) in r²SCAN+rVV10, 0.33 (29%) in optB88-vdW and 0.29 (25%) in RPBE. In rev-vdW-DF2, all of them were too strong. RPBE's error is mostly that of NH₃ and two alkanes, which it binds too weakly or not at all. In rev-vdW-DF2, 7 differences between them of over 0.2 eV (0.61 on average) were 25% off, and 100% had the right sign. So rev-vdW-DF2 missed our pass mark (0.2 eV and 25%, with differences under 50% off and 85% right in sign). Trends between faces are barely tested. No measured case had a halogen, a precursor or a large ligand, or was on Mo or a compound. In all 26 whole reactions that were checked against tabulated enthalpies (of metal halides, carbonyls and RuO₄), all four methods put the way from the gaseous precursor to the film too far uphill, by a mean 1.6 to 1.9 eV a molecule (47% to 57% of the mean size). Their spread doesn't show this error, and how it's shared among the steps is unknown."], "members": [{"member": "Pt(111)", "note": "Pt(MeCp)(CH3)* has a ring that lies on the slab, and holds its Pt by only one carbon, so it's well on the way to splitting.", "rev-vdW-DF2": -0.06, "r²SCAN+rVV10": 0.07, "optB88-vdW": -0.15, "RPBE": -0.78}, {"member": "PtSi(011)", "rev-vdW-DF2": -1.2, "r²SCAN+rVV10": -1.41, "optB88-vdW": -1.13, "RPBE": -1.18}], "agreement": {"margin": 0.05, "all methods but RPBE": {"on_each_member's_sign": {"agree": 1, "disagree": 1}, "on_each_pair's_order": {"agree": 1, "disagree": 0}}, "all methods": {"on_each_member's_sign": {"agree": 1, "disagree": 1}, "on_each_pair's_order": {"agree": 1, "disagree": 0}}, "r²SCAN+rVV10 against rev-vdW-DF2": {"on_each_member's_sign": {"agree": 1, "disagree": 1}, "on_each_pair's_order": {"agree": 1, "disagree": 0}, "mean_difference": -0.04, "mean_absolute_difference_as_percent_of_the_mean_size": 27.0, "mean_absolute_difference_in_changes_between_members_as_percent_of_their_mean_size": 29.8}, "optB88-vdW against rev-vdW-DF2": {"on_each_member's_sign": {"agree": 2, "disagree": 0}, "on_each_pair's_order": {"agree": 1, "disagree": 0}, "mean_difference": -0.01, "mean_absolute_difference_as_percent_of_the_mean_size": 12.7, "mean_absolute_difference_in_changes_between_members_as_percent_of_their_mean_size": 14.0}, "RPBE against rev-vdW-DF2": {"on_each_member's_sign": {"agree": 2, "disagree": 0}, "on_each_pair's_order": {"agree": 1, "disagree": 0}, "mean_difference": -0.35, "mean_absolute_difference_as_percent_of_the_mean_size": 58.7, "mean_absolute_difference_in_changes_between_members_as_percent_of_their_mean_size": 64.9}}}, {"quantity": "the barrier, as the rise from the reactants to the highest of them, the top and the products, in eV", "methods_and_checks": ["Plane-wave PAW DFT. rev-vdW-DF2 made the structures and vibrations, from starts that learned potentials proposed, and r²SCAN+rVV10, optB88-vdW and RPBE are single points on those structures. optB88-vdW is close kin to rev-vdW-DF2, so their agreement shows little, and RPBE has no dispersion, so it binds large fragments too weakly. A star marks what is adsorbed. Each fragment is alone in its cell on a clean face, where a film that grows is crowded and rough. Energies are electronic, with no zero-point energy unless they say so. Against 15 barriers of small molecules on Ru, Rh, Ir and NiAl, derived from measurements (three are those of functionals that match molecular beams, one of them RPBE), the mean absolute error was 0.41 eV (46% of the mean size) in rev-vdW-DF2, 0.50 (55%) in r²SCAN+rVV10, 0.35 (39%) in optB88-vdW and 0.16 (18%) in RPBE. On average rev-vdW-DF2 put the 7 from the gas 0.56 eV (77%) too low, the 5 splittings on the surface 0.29 eV (31%) too low and the 3 recombinations 0.28 eV (22%) too high. In rev-vdW-DF2, 29 differences between them of over 0.2 eV (0.87 on average) were 58% off, and 86% had the right sign. So rev-vdW-DF2 missed our pass mark (0.2 eV and 25%, with differences under 50% off and 85% right in sign). RPBE met it. Trends between faces are barely tested. No measured case had a halogen, a precursor or a large ligand, or was on Mo or a silicide. In all 26 whole reactions that were checked against tabulated enthalpies (of metal halides, carbonyls and RuO₄), all four methods put the way from the gaseous precursor to the film too far uphill, by a mean 1.6 to 1.9 eV a molecule (47% to 57% of the mean size). Their spread doesn't show this error, and how it's shared among the steps is unknown."], "members": [{"member": "Pt(111)", "note": "Pt(MeCp)(CH3)* has a ring that lies on the slab, and holds its Pt by only one carbon, so it's well on the way to splitting.", "rev-vdW-DF2": 0.6, "r²SCAN+rVV10": 0.59, "optB88-vdW": 0.65, "RPBE": 0.79}, {"member": "PtSi(011)", "rev-vdW-DF2": 0.19, "r²SCAN+rVV10": 0.14, "optB88-vdW": 0.23, "RPBE": 0.19}], "agreement": {"margin": 0.05, "all methods but RPBE": {"on_each_member's_sign": {"agree": 2, "disagree": 0}, "on_each_pair's_order": {"agree": 1, "disagree": 0}}, "all methods": {"on_each_member's_sign": {"agree": 2, "disagree": 0}, "on_each_pair's_order": {"agree": 1, "disagree": 0}}, "r²SCAN+rVV10 against rev-vdW-DF2": {"on_each_member's_sign": {"agree": 2, "disagree": 0}, "on_each_pair's_order": {"agree": 1, "disagree": 0}, "mean_difference": -0.03, "mean_absolute_difference_as_percent_of_the_mean_size": 7.6, "mean_absolute_difference_in_changes_between_members_as_percent_of_their_mean_size": 9.8}, "optB88-vdW against rev-vdW-DF2": {"on_each_member's_sign": {"agree": 2, "disagree": 0}, "on_each_pair's_order": {"agree": 1, "disagree": 0}, "mean_difference": 0.045, "mean_absolute_difference_as_percent_of_the_mean_size": 11.4, "mean_absolute_difference_in_changes_between_members_as_percent_of_their_mean_size": 2.4}, "RPBE against rev-vdW-DF2": {"on_each_member's_sign": {"agree": 2, "disagree": 0}, "on_each_pair's_order": {"agree": 1, "disagree": 0}, "mean_difference": 0.095, "mean_absolute_difference_as_percent_of_the_mean_size": 24.1, "mean_absolute_difference_in_changes_between_members_as_percent_of_their_mean_size": 46.3}}}]}